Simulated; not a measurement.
{"formula": "Ba2(CN2)F2", "space_group": "P-3m1", "property": "infrared spectrum", "method": {"name": "r²SCAN, from the harmonic vibrations at Γ and the Born charges", "program": "dft", "known_error": "In our tests of r²SCAN on 200 measured infrared and Raman lines of 41 crystals, half of the frequencies were within 1.6% and nine in ten within 7%, soft ones worst, but no intensity was compared with a measurement."}, "notes": ["By symmetry, the optical modes are 3A1g + 3Eg, seen in Raman spectra alone; and 3A2u + 3Eu, seen in infrared spectra alone.", "Only a few kinds of bond are examined in naming a mode's motion, so it may also stretch others.", "The lines are at their harmonic, transverse frequencies. Stability away from Γ wasn't calculated. Intensities are areas, averaged over directions and for a mole of the formula as it's written. A relative one has the largest as 100, and is null where symmetry forbids the line. Brackets give the direction of the field that is absorbed. Only the main shares of the kinetic energy are given.", "The remaining notes are on the crystal's structure and ground state.", "The gap in r²SCAN is typically 20 to 30% too narrow, by our tests."], "structure": {"cell": {"a": 4.349, "c": 8.614}, "sites": [["Ba", "2d", "1/3", "2/3", 0.2908], ["C", "1a", 0, 0, 0], ["N", "2c", 0, 0, 0.143], ["F", "2d", "1/3", "2/3", 0.5984]], "relaxed_in": "r²SCAN", "starting_structure": "a calculated one, made by putting other elements into a structure from the Materials Project or the Crystallography Open Database and relaxing it with the learned potential PET-OMat"}, "values": {"infrared_active_lines": 6, "strongest_line_cm-1": 2084, "its_intensity_km_per_mol": 2285, "total_intensity_km_per_mol": 3777, "highest_polar_longitudinal_frequency_cm-1": 2149, "lines": [{"frequency_cm-1": 49, "symmetry": "Eg", "relative_intensity": null, "raman_active": true, "kinetic_energy": "Ba 85%"}, {"frequency_cm-1": 142, "symmetry": "A1g", "relative_intensity": null, "raman_active": true, "kinetic_energy": "Ba 99%"}, {"frequency_cm-1": 174, "symmetry": "A2u (∥ c)", "relative_intensity": 16, "raman_active": false, "kinetic_energy": "N 49%, C 20%, Ba 20%", "motion": "shifts CN₂ groups"}, {"frequency_cm-1": 177, "symmetry": "Eu (⊥ c)", "relative_intensity": 37, "raman_active": false, "kinetic_energy": "N 37%, F 25%, Ba 22%"}, {"frequency_cm-1": 190, "symmetry": "Eg", "relative_intensity": null, "raman_active": true, "kinetic_energy": "N 65%, F 20%, Ba 15%", "motion": "turns CN₂ groups"}, {"frequency_cm-1": 202, "symmetry": "Eu (⊥ c)", "relative_intensity": 1, "raman_active": false, "kinetic_energy": "F 65%, N 24%"}, {"frequency_cm-1": 229, "symmetry": "Eg", "relative_intensity": null, "raman_active": true, "kinetic_energy": "F 75%, N 25%"}, {"frequency_cm-1": 240, "symmetry": "A1g", "relative_intensity": null, "raman_active": true, "kinetic_energy": "F 99%"}, {"frequency_cm-1": 258, "symmetry": "A2u (∥ c)", "relative_intensity": 9, "raman_active": false, "kinetic_energy": "F 78%"}, {"frequency_cm-1": 658, "symmetry": "Eu (⊥ c)", "relative_intensity": 2, "raman_active": false, "kinetic_energy": "C 69%, N 31%", "motion": "bends CN₂ groups"}, {"frequency_cm-1": 1289, "symmetry": "A1g", "relative_intensity": null, "raman_active": true, "kinetic_energy": "N 100%", "motion": "stretches C–N symmetrically"}, {"frequency_cm-1": 2084, "symmetry": "A2u (∥ c)", "relative_intensity": 100, "raman_active": false, "kinetic_energy": "C 70%, N 30%", "motion": "stretches C–N antisymmetrically"}]}, "ground_state": {"method": "r²SCAN", "program": "dft", "energy_above_hull_meV_per_atom": 6, "magnetic_order": "none"}, "notes_on_the_results": {"notes": ["The Born charges, as means over directions and each element's atoms, are 2.65 for Ba, 1.09 for C, −1.74 for N and −1.45 for F. A line's dipole needn't follow from the mean Born charges, since their principal values run from −0.32 to 3.91 for C and from −2.92 to −1.16 for N."]}, "run_times": {"this_property": ["r²SCAN DFPT Γ-point phonons, permittivity and Born charges with their ground state (7 atoms, 81 k-points, further k-points of its own for the field's response): 13 s on 16 vCPUs (AMD EPYC)."]}}